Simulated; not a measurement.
{"formula": "RhInGa3", "space_group": "P1", "property": "orbital make-up of the electronic states", "method": {"name": "r²SCAN, with Löwdin's projections of the states", "program": "our DFT code", "known_error": "In our tests on 61 crystals, our DFT code and VASP agreed within 0.05 eV on a centre and 1 point on a share nine times in ten, but another choice of orbitals often changes a share by 10 to 60% of itself, and typically moves a centre by 0.1 eV, or by 0.3 for an early metal's d and 0.7 for a metal's p."}, "notes": ["Our DFT code projects the states on free atoms' orbitals, made orthogonal by Löwdin's method, and our own script averages over energy, so counts and shares are approximate.", "A shell's centre is the mean energy of the middle 80% of its filled states, over all its element's atoms, and its marks are the means around their 10% and 90% points. Its count includes its share of the bonds, so a formally empty shell has one too.", "Energies are from the Fermi level, and states are counted down to −12 eV, or −17 for In 5s, In 5p, Ga 4s and Ga 4p. A shell may have gaps between its marks, so its centre is a mean and needn't be a level. Weight in a distant band can pull a mark far out, and the centre too.", "Densities of states are of both spins, and are converged to about 5%, except beside narrow peaks and in dips. Those at the Fermi level are averaged over about 0.1 eV, so beside a steep edge they take in its tail.", "The rest of the states lies in shells that aren't named, such as most elements' outer s, or in no orbital, as between the atoms. Most metals' empty p shells aren't projected on, so their neighbours' counts and shares take in part of that weight.", "These states are calculated without spin–orbit coupling, which would split In 5p."], "values": {"filled_shells": {"Rh 4d": {"electrons_per_atom": 8.4, "centre_eV": -3.15, "lower_mark_eV": -5.3, "upper_mark_eV": -1.4}, "In 5s": {"electrons_per_atom": 1.1, "centre_eV": -5.44, "lower_mark_eV": -8.7, "upper_mark_eV": -1.7}, "In 5p": {"electrons_per_atom": 1.8, "centre_eV": -3.46, "lower_mark_eV": -8.3, "upper_mark_eV": -0.6}, "Ga 4s": {"electrons_per_atom": 1.1, "centre_eV": -6.44, "lower_mark_eV": -9.3, "upper_mark_eV": -2.3}, "Ga 4p": {"electrons_per_atom": 1.9, "centre_eV": -3.57, "lower_mark_eV": -8.0, "upper_mark_eV": -0.7}}, "states_at_the_fermi_level_per_eV_per_atom": 0.3, "mean_states_per_eV_per_atom_in_ranges_from_the_fermi_level": {"−1.5 to 0 eV": 0.42, "−0.3 to 0 eV": 0.33, "0 to 0.3 eV": 0.3, "0 to 1.5 eV": 0.39}, "shares_at_the_fermi_level_percent": {"Ga 4p": 48, "Rh 4d": 22, "In 5p": 17, "Ga 4s": 8, "In 5s": 3, "the rest": 3}, "states_at_the_fermi_level_per_eV_per_atom_of_its_element": {"Rh 4d": 0.32, "In 5s": 0.046, "In 5p": 0.25, "Ga 4s": 0.041, "Ga 4p": 0.24}}, "structure": {"cell": {"a": 5.785, "b": 6.38, "c": 6.683, "alpha": 116.09, "beta": 90.83, "gamma": 115.36}, "sites": [["Rh", "1a", 0, 0, 0], ["Rh", "1a", 0.1441, 0.2821, 0.5037], ["In", "1a", 0.3588, 0.118, 0.738], ["In", "1a", 0.5042, 0.4248, 0.2612], ["Ga", "1a", 0.0495, 0.6182, 0.7666], ["Ga", "1a", 0.2005, 0.8709, 0.2434], ["Ga", "1a", 0.5643, 0.6539, 0.7641], ["Ga", "1a", 0.681, 0.9233, 0.2533], ["Ga", "1a", 0.8402, 0.1203, 0.7352], ["Ga", "1a", 0.9866, 0.4313, 0.2542]], "relaxed_in": "r²SCAN", "starting_structure": "a calculated one from the Alexandria database"}, "ground_state": {"method": "r²SCAN", "program": "our DFT code", "energy_above_hull_meV_per_atom": 60, "magnetic_order": "none"}, "notes_on_the_results": {"notes": ["Within 1.5 eV of the Fermi level the density of states, per eV and atom and averaged over about 0.1 eV, is highest (0.50) at the lower end of that range. Within 1.5 eV of the Fermi level it is lowest (0.29) at +0.10 eV."]}, "run_times": {"this_property": ["Our DFT code, r²SCAN single point with density of states (10 atoms, 294 k-points, 2,028-point k-mesh for the density of states): 4.7 min on 16 vCPUs (Intel Xeon)."]}}